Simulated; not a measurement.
{"formula": "CsTlGeF6", "space_group": "P312", "property": "electric field gradients and quadrupole couplings", "method": {"name": "r²SCAN", "program": "dft", "known_error": "In our tests on 74 crystals, 83 quadrupole couplings of various elements lay typically 10% from the measured ones, and within 25% four times in five, though small ones can be far off."}, "notes": ["The gradients are for atoms at rest. Vzz is the tensor's principal value of largest size. A coupling is the size of eQVzz/h, for the isotope's tabulated quadrupole moment Q (Stone, IAEA, INDC(NDS)-0833, 2021).", "Spin–orbit coupling is left out, which can move the gradients at and beside Tl. In our tests it moved some heavy elements' by next to nothing, and Bi's in Bi₂Se₃ by over half.", "We haven't compared a gradient at Tl with measurement, so the known error doesn't cover it.", "The remaining notes are on the crystal's structure and ground state.", "Without spin–orbit coupling, the gap in r²SCAN of a halide of Tl or Pb is typically about 10% too narrow.", "With spin–orbit coupling a gap in r²SCAN is usually too narrow, so it needn't be nearer the real one than the gap without."], "values": {"sites": {"Cs": {"Vzz_1e21_V_per_m2": 0.8, "asymmetry": 0.0, "Vzz_axis": "along c", "isotope": "133Cs", "quadrupole_coupling_size_MHz": 0.066, "highest_NQR_line_MHz": 0.014}, "Tl": {"Vzz_1e21_V_per_m2": 11.9, "asymmetry": 0.0}, "Ge": {"Vzz_1e21_V_per_m2": 0.47, "asymmetry": 0.0, "isotope": "73Ge", "quadrupole_coupling_size_MHz": 2.23, "highest_NQR_line_MHz": 0.372}, "F": {"Vzz_1e21_V_per_m2": 13.3, "asymmetry": 0.11}}}, "structure": {"cell": {"a": 6.399, "c": 5.514}, "sites": [["Cs", "1a", 0, 0, 0], ["Tl", "1d", "1/3", "2/3", 0.5], ["Ge", "1f", "2/3", "1/3", 0.5], ["F", "6l", 0.4346, 0.1021, 0.6881]], "relaxed_in": "r²SCAN", "starting_structure": "a calculated one from the Alexandria database"}, "ground_state": {"method": "r²SCAN", "program": "dft", "energy_above_hull_meV_per_atom": 58, "magnetic_order": "none"}, "run_times": {"this_property": ["r²SCAN single point with electric field gradients (9 atoms, 252 k-points): 8 s on 4 vCPUs (AMD EPYC)."]}}